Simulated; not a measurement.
{"formula": "AgScP2S6", "space_group": "P-31c", "property": "Seebeck coefficient against doping and temperature", "of": {"carriers": "electrons"}, "method": {"name": "Boltzmann equation at a constant relaxation time, on HSE06's bands with spin–orbit coupling, as our own script fitted them to its levels and r²SCAN's", "program": "The DFT code and BoltzTraP2 26.3.1", "known_error": "In our only tests with gaps over 1 eV in r²SCAN, on three oxides and TiCoSb, whose gaps reach 2.2 eV, it fell short of all 14 measured coefficients, typically by a third. Our checks add no k-points between the lines that a note describes, so a value can occasionally be off by several times what they show, above all where many bands cross near an edge, as in a supercell."}, "notes": ["Each mass is that of one parabolic band with as many electrons and the same conductivity or Seebeck coefficient.", "The values without an axis are for grains of all orientations side by side.", "While one sign of carrier conducts, the coefficient depends on how the relaxation time changes with energy, and not on its length. The second set of values has scattering in proportion to the density of states, which in doped crystals missed measurements by more, nearly always falling short, and sometimes had the wrong sign.", "The highest power factor is sought among the dopings of 10¹⁷ to 10²¹ per cm³ that give the coefficient the carriers' own sign, and leave the Fermi level within 0.5 eV of the gap.", "Doping only moves the Fermi level in the static crystal's bands, which is crude at 10²¹ per cm³. Phonon drag and polarons are left out, and whether the crystal can be so doped or so heated isn't calculated.", "The remaining notes are on the crystal's structure and ground state.", "r²SCAN+rVV10 puts Cu's and Ag's filled d levels too high, so such a compound's gap is typically 0.6 to 1.1 eV too narrow, and can close."], "structure": {"cell": {"a": 6.163, "c": 12.914}, "sites": [["Ag", "2c", "1/3", "2/3", 0.25], ["Sc", "2a", 0, 0, 0.25], ["P", "4f", "1/3", "2/3", 0.6644], ["S", "12i", 0.0303, 0.3383, 0.6209]], "relaxed_in": "r²SCAN+rVV10", "starting_structure": "a measured one from the Crystallography Open Database"}, "values": {"net_doping_per_cm3": [1e+18, 1e+19, 1e+20, 1e+21], "seebeck_coefficient_microvolt_per_K": {"300 K": [-728, -530, -330, -127], "600 K": [-766, -568, -369, -164], "900 K": [-788, -589, -390, -188]}, "seebeck_coefficient_with_scattering_by_density_of_states_microvolt_per_K": {"300 K": [-731, -533, -334, -128], "600 K": [-764, -566, -366, -160], "900 K": [-780, -582, -383, -178]}, "seebeck_coefficient_by_axis_microvolt_per_K": {"a": {"300 K": [-731, -533, -334, -129], "600 K": [-768, -570, -371, -166], "900 K": [-789, -590, -392, -189]}, "c": {"300 K": [null, null, null, null], "600 K": [null, null, null, null], "900 K": [null, null, null, null]}}, "conductivity_over_relaxation_time_1e18_per_ohm_m_s": {"300 K": [0.011, 0.11, 1.1, 12], "600 K": [0.011, 0.11, 1.1, 11], "900 K": [0.01, 0.1, 1.0, 9.6]}, "conductivity_over_relaxation_time_by_axis_1e18_per_ohm_m_s": {"a": {"300 K": [0.015, 0.15, 1.5, 17], "600 K": [0.016, 0.16, 1.6, 16], "900 K": [0.014, 0.14, 1.4, 14]}, "c": {"300 K": [null, null, null, null], "600 K": [null, null, null, null], "900 K": [null, null, null, null]}}, "fermi_level_above_the_conduction_band_bottom_eV": {"300 K": [-0.16, -0.1, -0.04, 0.04], "600 K": [-0.36, -0.24, -0.12, 0.02], "900 K": [-0.58, -0.4, -0.22, -0.02]}, "conductivity_mass_in_electron_masses": {"300 K": [2.6, 2.6, 2.5, 2.4], "600 K": [2.5, 2.5, 2.5, 2.6], "900 K": [2.8, 2.8, 2.8, 2.9]}, "seebeck_mass_in_electron_masses": {"300 K": [6.2, 6.1, 6.0, 4.9], "600 K": [4.1, 4.1, 4.1, 3.5], "900 K": [3.3, 3.3, 3.2, 2.9]}, "highest_power_factor_over_relaxation_time_1e10_W_per_m_K2_s": {"300 K": 21, "600 K": 30, "900 K": 34}, "doping_at_that_power_factor_per_cm3": {"300 K": 6e+20, "600 K": 8e+20, "900 K": 1e+21}, "seebeck_coefficient_at_that_power_factor_microvolt_per_K": {"300 K": -172, "600 K": -185, "900 K": -191}, "gap_of_these_bands_eV": 2.96}, "ground_state": {"method": "r²SCAN+rVV10", "program": "dft", "energy_above_hull_meV_per_atom": 0, "magnetic_order": "none"}, "notes_on_the_results": {"notes": ["The bands are r²SCAN's, corrected by a fit to HSE06's own levels at 34 k-points. Near the edges the fit misses a point that is left out of it by about 3 meV, on average.", "The bands have a gap of 2.96 eV, against a gap of 2.16 eV in r²SCAN with spin–orbit coupling.", "The sums count the calculated bands' states within 1.2 eV of the band edges, with BoltzTraP2's limit on the Fermi function's argument (fd._FD_XMAX) set to 60. For the second set, our script finds the mean squared velocity at each energy in bins of 0.005 meV, on up to eight randomly shifted k-meshes.", "BoltzTraP2 interpolated the bands from 174 k-points that symmetry leaves distinct, and misses further points near the edges by about 3 meV. The crystal's lattice planes lie up to 12.9 Å apart, so each k-point near a band edge was put on a line of 12 across the zone, at right angles to those planes. As a check, the sums were repeated with lines of half as many, and with a Fourier series that is smoother from one line to the next, each time with other random shifts. That changes the given tables of Seebeck coefficients and conductivities by 3% or less, with a coefficient's size taken as at least 86 μV/K and at most 500. Any that it changes by over 5%, or doesn't give, is null, as is an axis's coefficient wherever its conductivity is. So is any mass or power factor that rests on one, or itself changes by over 10%, or whose best doping isn't settled."]}, "run_times": {"this_property": ["r²SCAN single point, 2 runs (20 atoms): 9 s (32 k-points) and 14 s (108 k-points) on 4 vCPUs (AMD EPYC).", "r²SCAN single point with band energies, 3 runs (20 atoms, 32 k-points): from 7 s (bands at 31 k-points) to 9 s (bands at 26 k-points) on 16 vCPUs (AMD EPYC), summing to 24 s.", "r²SCAN+SOC single point with band energies, 6 runs (20 atoms, 32 k-points): from 16 s (bands at 4 k-points) to 1.9 min (bands at 50 k-points) on 16 vCPUs, summing to 4.8 min.", "Gaussian-process model of a hybrid's correction to the bands, 3 runs: 2 s each on 4 vCPUs (AMD EPYC), summing to 6 s.", "HSE06+SOC single point with band energies, 3 runs (20 atoms, 12 k-points, light settings): from 98 s (bands at 9 k-points) to 2.5 min (bands at 12 k-points) on 32 vCPUs (AMD EPYC), summing to 6.2 min.", "BoltzTraP2, band interpolation and Boltzmann transport, 3 runs (20 atoms, 16 bands): from 15 s to 19 s (both of those: 174 irreducible k-points) on 4 vCPUs (AMD EPYC), summing to 50 s.", "Together these used 4.8 vCPU-hours."]}}